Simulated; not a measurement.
{"formula": "BeAlSiO4(OH)", "space_group": "P2_1/c", "property": "the elastic constants, and the bulk, shear and Young's moduli", "method": {"name": "small strains, starting from the crystal as relaxed in AM05", "program": "VASP 6.6.1", "run_in": "AM05", "as_run": ["VASP strained the relaxed crystal, in AM05."], "in_general": "The cell is strained slightly along each independent direction, its atoms are relaxed, and the elastic constants are read from the stresses, in the ground state's own method and magnetic order. The moduli are Hill's means for a dense polycrystal at 0 K. They say how a perfect crystal gives at first, and nothing of when it yields or breaks. Our DFT code, VASP or ABINIT gives the forces and stresses, and our own scripts fit the constants to them. Outside our DFT code they also relax the atoms, and they correct VASP's stress for its cutoff."}, "notes": ["VASP strained the relaxed crystal, in AM05."], "structure": {"cell": {"a": 4.646, "b": 14.393, "c": 4.801, "beta": 100.28}, "sites": [["Be", "4e", 0.0432, 0.1988, 0.3273], ["Al", "4e", 0.4585, 0.555, 0.2485], ["H", "4e", 0.5161, 0.2036, 0.4784], ["Si", "4e", 0.0372, 0.6001, 0.676], ["O", "4e", 0.0282, 0.7002, 0.8432], ["O", "4e", 0.1525, 0.6232, 0.3779], ["O", "4e", 0.2644, 0.5323, 0.8815], ["O", "4e", 0.2887, 0.0528, 0.8995], ["O", "4e", 0.3784, 0.1678, 0.3418]], "relaxed_in": "AM05", "starting_structure": "a measured one from the Crystallography Open Database"}, "values": {"bulk_modulus_in_GPa": 146, "shear_modulus_in_GPa": 92, "Young's_modulus_in_GPa": 228}, "notes_on_the_results": {"notes": ["Elastic constants in GPa (atoms relaxed under strains of about 1%, x along a and y in the plane of a and b): C₁₁ = 268, C₁₂ = 81.2, C₁₃ = 96.8, C₂₂ = 243, C₂₃ = 76.1, C₃₃ = 302, C₄₄ = 99.4, C₅₅ = 104, C₆₆ = 77.7, C₁₅ = 13.3, C₂₅ = 14.8, C₃₅ = −9.5, C₄₆ = 12.9.", "A polycrystal, by Hill's mean: bulk modulus 146 GPa, shear modulus 92.2 GPa, Young's modulus 228 GPa, Poisson's ratio 0.24."]}, "run_times": {"this_calculation": ["The learned potential PET-OMat, finite-difference Hessian to precondition DFT's relaxation, 9 runs (36 atoms): 10 to 24 s each on 4 vCPUs (AMD EPYC), summing to 2.9 min.", "VASP, AM05 relaxation in a fixed cell for the elastic constants, 9 runs (36 atoms, 72 k-points): from 2.9 min (2 steps) to 15 min (4 steps) on 32 vCPUs, summing to 57 min.", "Together these used 31 vCPU-hours."]}}